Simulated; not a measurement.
{"formula": "C10H16BrCuN4Se2", "space_group": "C2/c", "property": "electric field gradients and quadrupole couplings", "method": {"name": "r²SCAN+rVV10", "program": "dft", "known_error": "In our tests on 74 crystals, 83 quadrupole couplings of various elements lay typically 10% from the measured ones, and within 25% four times in five, though small ones can be far off."}, "notes": ["The gradients are for atoms at rest. Vzz is the tensor's principal value of largest size. A coupling is the size of eQVzz/h, for the isotope's tabulated quadrupole moment Q (Stone, IAEA, INDC(NDS)-0833, 2021). A site's number counts its element's sites in the structure's order.", "Our tests had no ²H, and no ¹⁴N in a molecule. Where water or a CH₃, NH₃ or NH₄ group turns, a measured coupling is an average, and can be far smaller.", "The remaining notes are on the crystal's structure and ground state.", "r²SCAN binds monovalent Cu in halides too weakly against divalent Cu and the metal, by 0.3 to 0.5 eV for each Cu atom in our tests against measurement. So it makes the real CuCl, CuBr and CuI unstable, and halides with less Cu too stable.", "r²SCAN+rVV10 puts Cu's and Ag's filled d levels too high, so such a compound's gap is typically 0.6 to 1.1 eV too narrow, and can close."], "values": {"sites": {"N1": {"Vzz_1e21_V_per_m2": -5.37, "asymmetry": 0.08, "isotope": "14N", "quadrupole_coupling_size_MHz": 2.65, "highest_NQR_line_MHz": 2.04}, "N2": {"Vzz_1e21_V_per_m2": -5.44, "asymmetry": 0.08, "isotope": "14N", "quadrupole_coupling_size_MHz": 2.69, "highest_NQR_line_MHz": 2.07}, "H1": {"Vzz_1e21_V_per_m2": 2.84, "asymmetry": 0.09, "isotope": "2H", "quadrupole_coupling_size_MHz": 0.196, "highest_NQR_line_MHz": 0.152}, "H2": {"Vzz_1e21_V_per_m2": 2.67, "asymmetry": 0.09, "isotope": "2H", "quadrupole_coupling_size_MHz": 0.184, "highest_NQR_line_MHz": 0.143}, "H3": {"Vzz_1e21_V_per_m2": 2.71, "asymmetry": 0.09, "isotope": "2H", "quadrupole_coupling_size_MHz": 0.187, "highest_NQR_line_MHz": 0.144}, "H4": {"Vzz_1e21_V_per_m2": 2.71, "asymmetry": 0.07, "isotope": "2H", "quadrupole_coupling_size_MHz": 0.188, "highest_NQR_line_MHz": 0.144}, "H5": {"Vzz_1e21_V_per_m2": 2.81, "asymmetry": 0.07, "isotope": "2H", "quadrupole_coupling_size_MHz": 0.194, "highest_NQR_line_MHz": 0.149}, "H6": {"Vzz_1e21_V_per_m2": 2.68, "asymmetry": 0.08, "isotope": "2H", "quadrupole_coupling_size_MHz": 0.185, "highest_NQR_line_MHz": 0.142}, "H7": {"Vzz_1e21_V_per_m2": 2.77, "asymmetry": 0.09, "isotope": "2H", "quadrupole_coupling_size_MHz": 0.191, "highest_NQR_line_MHz": 0.148}, "H8": {"Vzz_1e21_V_per_m2": 2.84, "asymmetry": 0.11, "isotope": "2H", "quadrupole_coupling_size_MHz": 0.196, "highest_NQR_line_MHz": 0.152}, "Cu": {"Vzz_1e21_V_per_m2": 7.3, "asymmetry": 0.3, "Vzz_axis": "at 90° to its shortest bond (to Se)", "isotope": "63Cu", "quadrupole_coupling_size_MHz": 38.8, "highest_NQR_line_MHz": 19.7}, "C1": {"Vzz_1e21_V_per_m2": -2.53, "asymmetry": 0.45}, "C2": {"Vzz_1e21_V_per_m2": -0.99, "asymmetry": 0.39}, "C3": {"Vzz_1e21_V_per_m2": 3.83, "asymmetry": 0.09}, "C4": {"Vzz_1e21_V_per_m2": 3.9, "asymmetry": 0.14}, "C5": {"Vzz_1e21_V_per_m2": -2.43, "asymmetry": 0.58}, "Se": {"Vzz_1e21_V_per_m2": 55.2, "asymmetry": 0.44}, "Br": {"Vzz_1e21_V_per_m2": 16.3, "asymmetry": 0.07, "isotope": "79Br", "quadrupole_coupling_size_MHz": 121, "highest_NQR_line_MHz": 60.8}}}, "structure": {"cell": {"a": 9.991, "b": 10.302, "c": 14.516, "beta": 99.72}, "sites": [["N", "8f", 0.0068, 0.0947, 0.1379], ["N", "8f", 0.2069, 0.0686, 0.4168], ["H", "8f", -0.0032, 0.3008, 0.3379], ["H", "8f", 0.0868, 0.4554, 0.5822], ["H", "8f", 0.1367, 0.46, 0.4693], ["H", "8f", 0.165, -0.0081, 0.219], ["H", "8f", 0.1951, 0.0388, 0.1067], ["H", "8f", 0.1733, 0.4063, 0.0471], ["H", "8f", 0.2001, 0.1576, 0.1953], ["H", "8f", 0.2715, 0.2658, 0.4054], ["Cu", "4e", 0, 0.7607, 0.25], ["C", "8f", 0.0533, 0.2148, 0.3626], ["C", "8f", 0.0874, 0.0044, 0.395], ["C", "8f", 0.1505, 0.069, 0.1667], ["C", "8f", 0.1638, 0.5116, 0.0426], ["C", "8f", 0.1874, 0.1986, 0.3961], ["Se", "8f", 0.0598, 0.1744, 0.9038], ["Br", "4e", 0, 0.5277, 0.25]], "relaxed_in": "r²SCAN+rVV10", "starting_structure": "a measured one from the Crystallography Open Database"}, "ground_state": {"method": "r²SCAN+rVV10", "program": "dft", "energy_above_hull_meV_per_atom": 188, "magnetic_order": "none"}, "notes_on_the_results": {"notes": ["By Löwdin's projections, Cu's d orbitals hold 9.83 electrons, and dxy + dx²−y² − (dxz + dyz)/2 − dz² is −0.06, with z along the axis of Vzz. These counts move charge from anions to cations, so they compare only between sites with like neighbours, and to about 0.03 electron. A positive imbalance makes Vzz more positive, but uneven p orbitals, which aren't counted, often outweigh it.", "The remaining notes are on the crystal's structure and ground state.", "Its volume ends 5% smaller than in the measured structure from which it began. The calculation leaves out thermal and zero-point expansion."]}, "run_times": {"this_property": ["r²SCAN+rVV10 single point with electric field gradients (68 atoms, 60 k-points): 27 s on 16 vCPUs (AMD EPYC).", "r²SCAN+rVV10 single point (68 atoms, 60 k-points): 66 s on 16 vCPUs (Intel Xeon).", "Together these used 25 vCPU-minutes."]}}